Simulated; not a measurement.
{"material": "amorphous Ga₂₁Te₇₉", "nominal_atomic_percent": {"Ga": 21.0, "Te": 79.0}, "how_its_cells_were_made": "A learned potential (a NEP) cooled 6 melts of about 100 atoms (starting temperature 1200 K) at 0.7 K/ps, under 0.3 GPa, and another, PET-MAD, annealed them. VASP, in r²SCAN+rVV10 without spin, then relaxed each glass's atoms and volume at 0 K. The melts were cooled under a load, which was chosen to bring six trial glasses near their measured densities. So fast a quench leaves more disorder than a real glass has, and the composition may really crystallise or unmix.", "cell": "Number 2 of 6. One cell's values scatter about the glass's.", "atoms_in_the_cell": {"Ga": 20, "Te": 77}, "structure": {"method": "A learned potential's quench, last relaxed in r²SCAN+rVV10 by our DFT code.", "cubic_cell_side_angstrom": 14.963, "positions_angstrom": {"Ga": [[2.14, 2.9, 12.25], [9.78, 1.01, 14.7], [4.69, 8.63, 11.75], [4.8, 7.63, 0.61], [14.91, 9.92, 7.75], [6.04, 0.12, 2.06], [9.97, 8.86, 6.15], [7.53, 11.4, 11.61], [7.82, 8.88, 8.92], [14.8, 13.57, 3.41], [10.48, 14.19, 11.13], [5.43, 11.26, 2.53], [4.12, 10.75, 8.84], [4.25, 3.8, 9.45], [10.49, 4.48, 3.73], [13.79, 13.21, 6.73], [5.78, 4.83, 12.87], [9.95, 12.06, 0.15], [10.47, 2.92, 9.41], [2.9, 1.06, 1.92]], "Te": [[3.48, 0.01, 7.65], [2.76, 8.29, 2.16], [7.82, 11.57, 8.08], [10.61, 0.31, 8.68], [6.16, 9.88, 0.36], [4.6, 1.36, 3.82], [9.46, 0.76, 4.72], [13.48, 4.37, 7.15], [1.2, 12.86, 5.56], [14.05, 12.55, 12.06], [14.1, 11.91, 1.37], [12.7, 0.03, 12.26], [5.31, 9.62, 4.61], [9.17, 3.26, 11.75], [13.96, 5.28, 2.36], [4.41, 3.88, 6.85], [12.43, 3.02, 2.88], [12.78, 4.01, 9.79], [7.62, 12.7, 13.93], [6.51, 4.75, 10.4], [13.67, 8.68, 1.2], [3.85, 8.16, 9.25], [1.63, 11.58, 9.24], [9.94, 11.66, 10.55], [0.76, 7.37, 14.74], [8.19, 3.01, 3.61], [13.65, 0.37, 8.39], [4.29, 1.08, 10.14], [5.45, 12.44, 10.4], [8.26, 7.02, 5.21], [12.95, 8.06, 11.54], [10.63, 5.52, 6.18], [8.34, 0.19, 12.55], [0.5, 3.28, 14.28], [6.03, 5.61, 1.7], [11.64, 10.72, 3.43], [4.62, 2.51, 13.38], [12.17, 8.37, 4.8], [9.24, 10.18, 1.96], [9.86, 6.63, 2.42], [1.19, 6.87, 6.32], [4.15, 14.34, 0.24], [10.55, 6.9, 11.95], [0.38, 0.88, 2.29], [11.98, 6.4, 0.53], [10.28, 8.18, 8.62], [12.44, 13.93, 4.58], [9.34, 11.34, 5.75], [2.89, 3.56, 0.78], [1.71, 4.01, 3.52], [2.18, 2.28, 6.8], [7.3, 13.03, 2.99], [6.11, 7.45, 7.58], [1.36, 9.8, 11.41], [9.83, 8.56, 14.22], [1.09, 9.59, 5.43], [11.23, 2.92, 13.67], [7.73, 5.58, 14.43], [5.17, 11.58, 6.52], [0.75, 12.79, 14.22], [14.63, 7.48, 8.6], [14.3, 5.91, 12.81], [8.77, 3.55, 7.52], [12.72, 11.21, 7.95], [3.44, 10.49, 13.12], [3.4, 6.23, 3.94], [7.58, 1.04, 8.54], [3.87, 6.62, 13.28], [3.14, 12.43, 2.01], [11.59, 10.61, 13.6], [2.1, 4.78, 10.48], [11.09, 14.2, 1.04], [7.31, 8.77, 11.57], [13.21, 1.75, 5.97], [7.56, 2.08, 0.98], [7.28, 14.78, 6.0], [1.85, 0.49, 11.31]]}}, "density": {"method": "The volume that VASP's r²SCAN+rVV10 gave after the learned potential's quench.", "known_error": "It was about 4% under the measured density in 32 chalcogenide glasses and films.", "g_per_cm3": 5.56}, "thermal_conductivity": {"method": "Calculated by the harmonic theory of Allen and Feldman, in r²SCAN+rVV10 without spin, by our plane-wave PAW DFT code. That relaxed the cell's atoms again at its volume, to 0.003 eV/Å, and found its force constants by perturbation theory, at 420 eV and Γ. They were interpolated to 4×4×4 wavevectors. The long-ranged forces of the Born charges are left out in this cell, where the filled and empty levels at that k-point, which may be a defect's, lie within 0.5 eV, and the levels there are smeared by 0.05 eV. A mode's diffusivity sums its couplings to the others by the heat flux, and we gave that sum's delta function a Gaussian's standard deviation of 0.28 meV, which is four spacings of the lower half of the modes. The modes have Bose–Einstein statistics, and the structure is frozen at every temperature. Anharmonicity, the long free paths of sound waves, any electrons' heat and a film's interfaces are left out.", "known_error": "It usually reads low, and it failed its check on changes. For about 35 chalcogenide glasses and films at room temperature, it gave a median of about 0.75 of the measured value, and 0.6 to 1.15 for eight in ten. Most bulk selenides read about 0.7, as did Ge₂Sb₂Te₅, the best-measured film, while one laboratory's films and two Te-rich glasses mostly read high. It followed the changes among bulk Ge–Ga–Se glasses, but among like tellurides it did worse than assuming none. Other temperatures are unchecked, and many such glasses soften or crystallise below 600 K.", "cautions": ["Some of these results are doubtful; see the notes after them."], "at_300_k_w_per_m_k": 0.127, "along_x_y_and_z_at_300_k_w_per_m_k": [0.111, 0.127, 0.143], "by_temperature_w_per_m_k": {"100 K": 0.12, "150 K": 0.124, "200 K": 0.126, "250 K": 0.126, "300 K": 0.127, "400 K": 0.127, "500 K": 0.127, "600 K": 0.128}, "notes_on_the_results": {"cautions": ["In this cell, some interpolated modes away from Γ are imaginary, and are left out."]}}, "run_times": ["r²SCAN+rVV10 relaxation, perturbation theory and Allen–Feldman sums in our DFT code (97 atoms): 4,466 s on 16 vCPUs (AMD EPYC)."]}